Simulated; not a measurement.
{"fragment": "O", "formula": "O", "covered_by": "C2H5*, 6 in the cell, or 5.9 a nm²", "face": "Ru(0001)", "about": "Part of a network of reactions for the thermal atomic layer deposition of Ru on itself. The slab was cut from the crystal at rev-vdW-DF2's lattice (a = 2.711, c = 4.276 Å), and is 6.4 Å thick, with its lowest 50% of atoms held. In rev-vdW-DF2's tests of this slab with Cl, CO and an adatom, a finer k-mesh than the energies' moved an energy of adsorption by up to 0.01 eV (0.5%), a wider cell (where the site was the same) by 0.01 eV (0.6%), and more held layers by 0.07 eV (3.3%), where the percentages are of those energies' mean size.", "method": "Plane-wave PAW DFT in our DFT code. rev-vdW-DF2 made the structures and vibrations, from starts that learned potentials proposed, and r²SCAN+rVV10, optB88-vdW and RPBE are single points on those structures. optB88-vdW is close kin to rev-vdW-DF2, so their agreement shows little. RPBE has no dispersion, so it binds large fragments too weakly, to the slab and to each other. A star marks what is adsorbed. Energies are electronic, with no zero-point energy unless they say so. PET-MAD ran with D3 dispersion. The slab is Ru64, with its lowest 32 atoms held, in a cell of 1.02 nm² by 22.5 Å, with a dipole correction. Its k-mesh is 2×2 shifted for structures and 3×3 shifted for energies, which are extrapolated from a Gaussian smearing of 0.2 eV. Each energy had a search for lower electronic states. rev-vdW-DF2's also tested for a magnet, and the other methods have spin only where it found one. In a bond or a structure the slab's atoms are marked (s) and the layer's (l), and z is from the slab's highest atom under the layer alone. Atoms count as bonded within 1.22 times the sum of their covalent radii plus 0.1 Å, and hollows of different stacking aren't told apart. Wavenumbers are with the slab held still, so by the reduced mass the stretch of a bond to one of its atoms is too low, by up to about half where that atom is much the lighter. The layer is held still too, so the stretch of a heavy atom's bond to one of its light atoms can be several times too low. The layer's copies are spectators, and whatever the equation names is added to them. Every structure has that same count, which stay whole on the slab but are arranged anew, and its energy is taken against the layer alone, as its own search arranged it, which needn't be the lowest way. What is added can squeeze the spectators into the rest of a small cell, which can cost more than on a wide face at this coverage. Only a metal atom that is added, bare or in a complex, may bond to spectators, and not if one of its ligands is their like. Any other bond to one counts as another species, and so as another step. Whether such a layer would form, or last at a process's temperature, isn't tested here.", "the_layer_alone_in_rev-vdW-DF2": {"copies_by_their_bonds": {"C to 3 Ru; H to 1 Ru": 2, "C to 1 Ru": 2, "C to 3 Ru; H to 1 Ru (×2)": 1, "C to 2 Ru; H to 1 Ru": 1}}, "known_errors": ["Against 9 binding energies of H, O and small molecules on Ru, Rh and Ir, derived from measurements, the mean absolute error was 0.33 eV (29% of the mean size) in rev-vdW-DF2, 0.49 (43%) in r²SCAN+rVV10, 0.33 (29%) in optB88-vdW and 0.29 (25%) in RPBE. In rev-vdW-DF2, all of them were too strong. RPBE's error is mostly that of NH₃ and two alkanes, which it binds too weakly or not at all. In rev-vdW-DF2, 7 differences between them of over 0.2 eV (0.61 on average) were 25% off, and 100% had the right sign. So rev-vdW-DF2 missed our pass mark (0.2 eV and 25%, with differences under 50% off and 85% right in sign). Trends between faces are barely tested. No measured case had a halogen, a precursor or a large ligand, or was on Mo or a compound.", "That check is of clean faces. Among spectators only two values were checked, water's binding among O on Ru and CO's barrier to burning among O on Rh (with 0.44 of a layer, against the measured 0.5), and the mean absolute error was 0.18 eV (20% of the mean size) in rev-vdW-DF2, 0.33 (37%) in r²SCAN+rVV10, 0.18 (21%) in optB88-vdW and 0.27 (30%) in RPBE. These are too few for a pass.", "A lower arrangement may exist. A fragment that is no step's reactant has seldom had such a start.", "Of 161 random states and tops on covered faces, a search twice as long from another seed found one lower by over 0.1 eV for 29 (18%), by 1.12 eV at most, and only a higher one for 25. It found one for 1 of the 2 that had none.", "In 14 random cases with no spin in the narrower cells, VASP's r²SCAN+rVV10 gave the saddles' heights over their two ends within 0.008 eV of this program's on average (1.0% of their mean size), and 0.04 eV at worst."], "search": "The learned potential PET-MAD relaxed 72 starts, and then 32 changes to the lowest. Some were set aside, as a spectator broke up (15 starts). Another learned potential relaxed the lowest again. DFT relaxed 5 of the proposed structures.", "reaction": "H2O(g) → O* + H2(g)", "its_energy_eV": {"covered": {"rev-vdW-DF2": -0.48, "r²SCAN+rVV10": -0.53, "optB88-vdW": -0.53, "RPBE": -0.05, "range": "0.48 eV, 121% of their mean size (0.05 eV without RPBE)", "signs": "agree"}, "clean": {"rev-vdW-DF2": -0.63, "r²SCAN+rVV10": -0.72, "optB88-vdW": -0.68, "RPBE": -0.18}}, "rise_from_the_clean_face_eV": {"rev-vdW-DF2": 0.15, "r²SCAN+rVV10": 0.19, "optB88-vdW": 0.16, "RPBE": 0.13, "range": "0.06 eV, 38% of their mean size (0.04 eV without RPBE)", "signs": "agree"}, "in_rev-vdW-DF2": {"bonded": "O to 3 Ru", "bonded_on_the_clean_face": "O to 3 Ru", "bonds_to_the_slab_Å": {"O1–Ru(s)": [1.99, 2.02, 2.02]}, "bader_charge_e": -0.88, "work_function_eV": {"the_layer_alone": 3.65, "with_it": 3.74}, "wavenumbers_cm-1": "380 422 488", "to_the_nearest_spectators_Å": ["O1–H(l) 2.49", "O1–C(l) 2.84", "O1–C(l) 2.94"], "structure_Å": "O1 0.00 0.00 1.19; Ru(s) -1.33 -0.81 -0.04; Ru(s) 0.07 1.65 0.03; Ru(s) 1.45 -0.86 0.07; H(l) -1.28 -1.45 2.77; C(l) 1.55 -2.32 1.70; C(l) -0.21 2.27 3.04"}, "run_times": ["a search for a fragment's layers with the learned potential PET-MAD (141 atoms): 2,943 s on 16 vCPUs (AMD EPYC).", "anneals by molecular dynamics, and relaxations with a learned potential, and not DFT (106 atoms): 96 s on one shared H100.", "relaxations with a learned potential, and not DFT, 2 runs (106 to 107 atoms): 2 to 3 s each on one shared H100.", "rev-vdW-DF2 relaxation of a slab in our DFT code, 9 runs (106 to 107 atoms): 75 to 313 s each on 16 vCPUs (AMD EPYC, Intel Xeon).", "rev-vdW-DF2 single point on a slab in our DFT code, with a search for lower electronic states, 4 runs (106 to 107 atoms): 45 to 798 s each on 16 vCPUs (AMD EPYC, Intel Xeon).", "a search for a fragment's poses with the learned potential PET-MAD (65 atoms): 27 s on 16 vCPUs (AMD EPYC).", "a search for a fragment's poses among spectators with the learned potential PET-MAD (107 atoms): 402 s on 16 vCPUs (AMD EPYC).", "r²SCAN+rVV10 single point on a slab in our DFT code, with a search for lower electronic states, 2 runs (106 to 107 atoms): 175 to 324 s each on 16 vCPUs (AMD EPYC, Intel Xeon).", "optB88-vdW single point on a slab in our DFT code, with a search for lower electronic states, 2 runs (106 to 107 atoms): 68 to 108 s each on 16 vCPUs (AMD EPYC, Intel Xeon).", "RPBE single point on a slab in our DFT code, with a search for lower electronic states, 2 runs (106 to 107 atoms): 47 to 79 s each on 16 vCPUs (AMD EPYC).", "rev-vdW-DF2 force constants of an adsorbate by finite differences in our DFT code (107 atoms): 137 s on 16 vCPUs (Intel Xeon)."]}